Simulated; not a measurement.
{"formula": "BeCdSi2P4", "space_group": "I-4", "property": "Pockels effect", "method": {"name": "r²SCAN perturbation theory for χ⁽²⁾, the Raman tensors, the Born charges and the vibrations at Γ, in a clamped cell at 0 K and at low optical frequency", "program": "The DFT code, with our own scripts for combining those by Veithen, Gonze and Ghosez's formula", "known_error": "In our tests on ten bulk crystals with gaps over 1.5 eV in r²SCAN, a main entry was typically 16% from the measured one and 0.6 to 1.3 times it, but three or four times off against films of AlN and GaN, and other entries were rougher."}, "notes": ["r is in Voigt's notation, with x, y and z along a, b and c. Symmetry gives the entries that aren't listed, and all change sign in the inverted crystal.", "Each largest value is over all polarisations of the light and directions of the field. The field's sense, which isn't given, is the one that makes r positive, and its parts' signs follow that.", "A field E changes the refractive index n by −n³rE/2.", "The remaining notes are on the crystal's structure and ground state.", "The gap in r²SCAN is typically 20 to 30% too narrow, by our tests."], "structure": {"cell": {"a": 5.376, "c": 10.466}, "sites": [["Be", "2a", 0, 0, 0], ["Cd", "2c", 0, 0.5, 0.25], ["Si", "2b", 0, 0, 0.5], ["Si", "2d", 0, 0.5, 0.75], ["P", "8g", 0.2257, 0.2668, 0.8856]], "relaxed_in": "r²SCAN", "starting_structure": "a calculated one from the Open Quantum Materials Database"}, "values": {"largest_r_pm_per_V": 2.52, "largest_n3r_pm_per_V": 72.4, "largest_n3r_over_the_permittivity_along_the_field_pm_per_V": 6.47, "of_the_largest_r": {"light_polarised": "at θ = 55° from z and φ = 44° from x", "field": "at θ = 54° from z and φ = 43° from x", "electrons_part_pm_per_V": 2.66, "ions_part_pm_per_V": -0.14, "clamped_permittivity_along_the_field": 11.2, "vibrations_that_give_most": [{"frequency_cm-1": 500, "part_pm_per_V": -0.08, "kinetic_energy": "42% on Be, 32% on P and 26% on Si"}, {"frequency_cm-1": 519, "part_pm_per_V": -0.07, "kinetic_energy": "54% on Be, 30% on P and 16% on Si"}, {"frequency_cm-1": 222, "part_pm_per_V": -0.06, "kinetic_energy": "51% on P and 42% on Si"}]}, "r_pm_per_V": {"r63": 2.21, "r41": 2.16, "r51": 0.13, "r13": 0.1}, "electrons_parts_pm_per_V": {"r63": 2.34, "r41": 2.29, "r51": 0.14, "r13": 0.14}, "ions_parts_pm_per_V": {"r63": -0.13, "r41": -0.12, "r51": -0.01, "r13": -0.04}, "refractive_indices_for_light_polarised": {"across c": 3.051, "along c": 3.086}}, "ground_state": {"method": "r²SCAN", "program": "dft", "energy_above_hull_meV_per_atom": 48, "magnetic_order": "none"}, "notes_on_the_results": {"notes": ["The electrons' response keeps r²SCAN's own gap, which is about 1.7 eV on its k-mesh, though a mesh can miss the band edges. The cell is clamped, as above its acoustic resonances, so the part that a piezoelectric strain adds is left out.", "The product n³r is largest for about the same light and field as r.", "The ratio of n³r to the clamped permittivity along the field is largest for about the same light and field as r."]}, "run_times": {"this_property": ["r²SCAN DFPT Raman tensors and χ⁽²⁾ with their ground state (8 atoms, 5×5×5 k-mesh, 9×9×9 k-mesh for the density and further k-points of its own for the field's response): 4.2 min on 16 vCPUs (AMD EPYC).", "r²SCAN DFPT Γ-point phonons, permittivity and Born charges with their ground state (8 atoms, 5×5×5 k-mesh, further k-points of its own for the field's response): 25 s on 16 vCPUs (AMD EPYC).", "Together these used 73 vCPU-minutes."]}}